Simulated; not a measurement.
{"formula": "Gd2(CN2)NI", "space_group": "Cmmm", "property": "refractive index and optical absorption", "method": {"name": "r²SCAN by independent particles, moved to HSE06's gap, without excitons, local fields, phonons or spin–orbit coupling", "program": "dft", "known_error": "We have no test on magnets, and in our tests on 54 other crystals with direct gaps over 1.2 eV, it missed the refractive index measured below the gap by 3% on average."}, "notes": ["The onsets share the error of HSE06's gap. In our tests on 150 semiconductors to which it gave 1 to 4 eV, HSE06 missed the measured gap by 0.3 eV on average, and was up to about 1 eV too narrow in ionic ones.", "The remaining notes are on the crystal's structure and ground state.", "The gap in r²SCAN is typically 20 to 30% too narrow, by our tests.", "r²SCAN can choose the wrong magnetic order, or give one to a crystal that really has none."], "values": {"refractive_index_at_long_wavelengths": 2.33, "electronic_permittivity": 5.43, "refractive_index_at_589_nm": 2.43, "refractive_index_at_589_nm_by_polarisation": {"along a": 2.39, "along b": 2.53, "along c": 2.37}, "birefringence_at_long_wavelengths": 0.148, "birefringence_at_589_nm": 0.157, "abbe_number": null, "onset_of_direct_absorption_at_1_per_μm_eV": 3.34, "onset_above_band_gap_eV": 0.72, "onset_of_direct_absorption_at_10_per_μm_eV": 4.08, "direct_absorption_at_589_nm_per_μm": 0, "efficiency_of_an_ideal_solar_cell_0.5_μm_thick_by_direct_absorption_percent": 2.2}, "structure": {"cell": {"a": 9.448, "b": 13.491, "c": 3.846}, "sites": [["Gd", "4g", 0.2258, 0, 0], ["Gd", "4j", 0, 0.3691, 0.5], ["C", "4e", 0.25, 0.25, 0], ["N", "4h", 0.3491, 0, 0.5], ["N", "8p", 0.1723, 0.3232, 0], ["I", "4j", 0, 0.1305, 0.5]], "relaxed_in": "r²SCAN", "starting_structure": "a calculated one, made by putting other elements into a structure from the Materials Project or the Crystallography Open Database and relaxing it with the learned potential PET-OMat"}, "ground_state": {"method": "r²SCAN", "program": "dft", "energy_above_hull_meV_per_atom": 0, "magnetic_order": "antiferromagnetic"}, "notes_on_the_results": {"notes": ["Every transition is moved up by 0.67 eV, which makes the least direct gap 2.63 eV, as in HSE06. That is also its band gap.", "The transition across r²SCAN's least direct gap is weak: its Kane energy 2|p|²/m is 0.02 eV, as a mean over polarisations (0.00 along a, 0.00 along b and 0.05 along c). The first transition at that point whose mean Kane energy is 1 eV or more lies 0.70 eV higher.", "Direct absorption that is under 1 per μm, but can still matter in a thick piece, begins at the least direct gap of 2.63 eV.", "Some polarisation reaches 1 per μm at 3.32 eV, and at 3.64 eV all of them do, a spread of 0.32 eV. By axis, it is first reached at 3.64 eV along a, 3.32 eV along b and 3.43 eV along c.", "Up to 10 eV, the mean ε₂, smoothed by 0.1 eV, has a peak of 7.7 at 7.9 eV.", "The mean index rises by 0.0826 from 656 to 486 nm, for an Abbe number of 17.3, which doesn't count, since the crystal absorbs at or near those wavelengths.", "Sunlight (AM1.5G) offers 4.8 mA/cm² above the band gap of 2.63 eV, of which a film 500 nm thick on a mirror, with no reflection at its front, absorbs 1.0. With only the radiative loss of a perfect absorber with that gap, a film's efficiency would be 2.2%.", "In a magnet one shift for all transitions is crude, and those within an ion's own shell, which colour many such crystals, are missing. Local fields, which are strong in a molecule or a molecular ion, would lower the index most along its bonds, and can halve the birefringence. If p, d or f levels of I form a band edge, spin–orbit coupling mixes them, which can brighten a weak or forbidden transition, though not one that parity forbids, and can shrink the spread between polarisations. r²SCAN misplaces the f levels of Gd, so the transitions from or to them are unreliable."]}, "run_times": {"this_property": ["HSE06 single point with band energies (28 atoms, 16 k-points, bands at 3 k-points, spin-polarised): 3.0 min on 16 vCPUs (Intel Xeon).", "r²SCAN single point with independent-particle optics (28 atoms, 75 k-points, 338 bands, k·p interpolation between the k-points, spin-polarised): 3.6 min on 16 vCPUs (AMD EPYC).", "r²SCAN single point with independent-particle optics (28 atoms, 75 k-points, 1 k-point for the optics, 139 empty bands, spin-polarised): 2.6 min on 16 vCPUs (Intel Xeon).", "Together these used 2.5 vCPU-hours."]}}